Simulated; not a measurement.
{"material": "amorphous SiO₂/largely crystalline HfO₂ with an oxide layer of 75% Pa and 25% B", "family": "dipole layers between amorphous silica and largely crystalline hafnia", "design": {"dopant": "B", "codopant": "Pa", "share": 75}, "added_cations_1e14_per_cm2": {"B": 1.81, "Pa": 5.44}, "method": "Learned potentials made this structure. NEP89 quenched the two films, and PET-MAD relaxed them, and then, with every mass set to 25 u, melted the middle of the stack at 5000 K, held it at 3200 K for 4.5 ps, cooled it to 1400 K in 9 ps and then to 100 K, and relaxed it. r²SCAN at 500 eV (PAW, Γ point, dipole correction) then relaxed it for up to 12 steps, towards 0.12 eV/Å. Atoms tagged 0 stayed where the potentials put them, and those tagged 2 moved as one body. The undoped stacks' and crystalline oxides' values were calculated beforehand in the DFT code, with the same PAW files. A threshold shift is the vacuum step of a blank, which is the same stack with a layer of HfO₂, less this stack's.", "check_against_measurements": "This method missed its check: for six elements, differences between mean shifts were 0.32 V off, where 0.25 was allowed and predicting no change gives 0.44. That supports a large change's direction, and not its size. The other quantities are unchecked. No measured shift was compared for B. No measured shift was compared for Pa.", "limits": "There is no silicon channel, gate metal or fixed charge, and the layer was put at the interface by hand. The potentials have no explicit long-range electrostatics. PET-MAD's energies favour large dipoles more than r²SCAN's do, so it probably exaggerates differences between layers. The slab's free faces can set its gap. The melt's height is fixed by an assumed volume for each oxide, which the added thickness mostly repeats.", "note": "This is one small glass. Its step scatters from glass to glass by 0.6 to 1.2 V, depending on the layer, so only the mean of many is a prediction. A state's shares are as the DFT code divides it among the atoms, and another division would give other shares.", "zero_of_the_shifts": "The blank only adds HfO₂ to HfO₂, which should shift nothing, yet its vacuum step lies 0.26 ± 0.05 V from that of the stack with no layer, for an unknown cause. So the zero of these shifts is unsure by about that much, and those from the blank were mostly more negative than the measured ones. This layer's mean shift is negative from the blank and positive from the stack with no layer, so the calculation doesn't show which way it moves a threshold.", "threshold_shift_of_all_cells_V": {"mean": -0.244, "standard_error": 0.064, "cells": 126, "mean_from_the_stack_with_no_layer": 0.022}, "r2SCAN": {"vacuum_step_hafnia_less_silica_eV": -1.021, "slab_gap_eV": 2.225, "highest_filled_state_shares": {"Si": 0.0, "O": 0.94, "Hf": 0.06, "B": 0.0, "Pa": 0.0}, "lowest_empty_state_shares": {"Si": 0.0, "O": 0.11, "Hf": 0.01, "B": 0.0, "Pa": 0.88}, "threshold_shift_V": -0.139, "largest_force_left_eV_per_angstrom": 0.113, "dopants": {"B": {"effective_coordination_number": 3.46, "oxygen_bond_angstrom": 1.414, "share_of_its_oxygens_on_Si": 0.29, "share_of_its_oxygens_on_Hf": 0.57}, "Pa": {"effective_coordination_number": 5.51, "oxygen_bond_angstrom": 2.194, "share_of_its_oxygens_on_Si": 0.34, "share_of_its_oxygens_on_Hf": 0.62}}, "Si_O_Si_bridges": 40, "oxygens_on_one_Si": 16, "O_O_bonds": 0}, "structure_from_the_learned_potentials": {"cell_angstrom": [10.5, 10.5, 30.0], "elements": "Si Si O O Si O Si O Si Si O O O O O O Si O O Si O O Si O O O O O Si O O O O Si O O Si Si O O Si O Si Si O O Si Si O O O O O O Si O O O O O O O Si O O Si O Si Si O O Si O O O O O O Hf O Hf O O O Hf O O O O O O O Hf O O Hf O O O Hf O Hf Hf Hf Hf O Hf O Hf Hf O Hf O O O O O Hf O O Hf Hf O O Hf Hf O O O O O O O O O Hf Hf O O O Hf O Hf Hf B Pa O B O Pa O O O O O O O O O Pa O O O O O O Pa Pa Pa O", "tags": "01010000111000011101111001001111111001100001110001010110001110011110111022211112211121111122122211112122122121122121211221212111121112221121111211111111111111111111111111", "positions_angstrom": [[4.026, 0.804, 6.219], [0.118, 6.413, 13.363], [7.85, 9.579, 5.372], [8.164, 5.966, 10.089], [6.425, 9.243, 6.13], [7.815, 1.216, 8.586], [9.622, 6.257, 6.048], [5.628, 2.714, 8.866], [6.128, 6.434, 12.794], [3.162, 3.139, 11.705], [4.627, 3.279, 19.963], [0.784, 2.546, 5.528], [5.471, 4.987, 5.579], [0.204, 5.222, 5.347], [9.85, 6.064, 7.666], [1.472, 0.206, 12.534], [7.157, 2.503, 9.305], [1.982, 9.43, 8.943], [6.724, 6.075, 7.64], [7.144, 5.322, 9.006], [1.33, 6.648, 9.045], [10.401, 4.579, 9.888], [10.052, 0.722, 17.479], [9.876, 7.841, 5.701], [8.093, 5.905, 5.538], [3.927, 9.56, 12.456], [2.8, 4.302, 5.467], [1.184, 4.244, 7.54], [9.332, 5.195, 10.97], [7.07, 2.506, 10.937], [5.143, 7.166, 11.706], [1.99, 1.339, 9.923], [10.001, 6.335, 11.875], [4.67, 3.986, 9.164], [5.693, 5.11, 9.718], [3.598, 0.368, 7.752], [8.024, 10.09, 8.496], [3.816, 7.984, 12.023], [4.088, 0.432, 19.947], [4.524, 2.376, 6.062], [1.084, 0.961, 5.831], [5.212, 10.276, 5.746], [9.383, 9.387, 5.942], [9.537, 9.652, 11.008], [1.143, 6.344, 15.907], [3.479, 3.703, 10.205], [1.238, 4.073, 5.928], [2.177, 0.593, 8.541], [4.113, 4.438, 7.72], [3.31, 6.938, 16.464], [6.049, 7.687, 5.732], [8.268, 3.73, 15.938], [2.629, 0.649, 5.35], [8.295, 9.532, 9.96], [7.302, 3.53, 12.215], [6.734, 9.429, 7.732], [9.28, 9.691, 7.548], [1.032, 0.646, 7.418], [7.854, 3.857, 8.716], [6.61, 4.994, 12.249], [2.729, 7.82, 10.854], [10.432, 10.447, 5.249], [4.257, 4.004, 6.162], [8.865, 3.962, 11.936], [9.616, 5.677, 14.426], [1.544, 8.12, 9.777], [0.207, 8.61, 10.601], [0.467, 5.274, 8.56], [1.124, 1.233, 11.344], [10.123, 0.708, 10.93], [3.42, 0.046, 14.958], [6.55, 6.152, 6.045], [5.53, 9.828, 23.939], [7.996, 8.409, 22.596], [2.981, 9.952, 24.052], [5.298, 8.547, 16.128], [6.793, 6.747, 20.462], [1.519, 9.945, 20.328], [6.166, 4.64, 19.958], [0.004, 9.98, 24.095], [9.832, 1.405, 23.742], [2.634, 0.268, 17.61], [0.297, 8.226, 22.039], [1.736, 3.696, 15.458], [9.599, 4.743, 23.609], [4.501, 5.705, 19.13], [5.274, 6.107, 14.123], [10.215, 9.595, 17.513], [1.695, 3.01, 20.306], [0.184, 4.574, 21.906], [3.092, 6.609, 23.98], [8.02, 4.557, 22.425], [2.489, 1.953, 16.229], [0.596, 3.068, 23.889], [8.465, 6.435, 24.07], [6.752, 10.013, 22.369], [2.785, 2.754, 18.038], [6.846, 10.286, 20.378], [5.495, 5.008, 21.932], [8.307, 6.614, 18.806], [5.56, 1.353, 22.133], [0.91, 8.11, 19.675], [4.235, 8.292, 23.49], [1.925, 3.064, 22.363], [2.102, 9.304, 13.744], [2.748, 8.318, 22.076], [1.637, 10.015, 22.446], [1.467, 5.522, 13.361], [4.287, 1.105, 23.743], [5.755, 1.486, 19.618], [4.205, 2.547, 15.112], [9.657, 8.084, 23.647], [0.405, 6.495, 23.951], [5.329, 8.519, 21.73], [2.826, 4.857, 22.135], [7.34, 2.788, 20.162], [5.813, 1.796, 24.751], [2.887, 4.474, 19.331], [6.729, 2.715, 13.499], [8.683, 3.015, 24.451], [6.961, 6.384, 22.552], [3.395, 9.099, 16.749], [8.071, 0.925, 23.021], [6.269, 0.881, 15.37], [4.355, 4.992, 23.644], [10.384, 8.107, 16.082], [8.459, 0.942, 17.23], [1.496, 7.72, 17.784], [6.832, 7.924, 18.17], [3.512, 3.069, 23.813], [5.829, 10.382, 18.153], [8.62, 4.972, 19.939], [0.207, 1.359, 22.003], [5.584, 6.821, 23.926], [2.765, 1.2, 22.221], [1.719, 6.519, 22.382], [5.195, 6.572, 17.4], [4.143, 8.26, 18.524], [6.044, 4.348, 24.431], [6.765, 5.306, 18.064], [2.332, 1.118, 19.429], [10.175, 3.855, 18.202], [5.652, 8.759, 19.694], [6.873, 2.862, 23.511], [2.004, 6.532, 17.079], [3.234, 5.306, 14.517], [5.899, 2.466, 17.773], [7.593, 8.85, 12.841], [1.705, 6.387, 20.304], [7.124, 9.766, 16.614], [7.353, 7.502, 12.981], [4.832, 4.886, 16.285], [0.36, 7.958, 13.866], [8.556, 8.813, 15.5], [2.05, 5.324, 17.796], [1.58, 2.712, 11.887], [1.641, 9.081, 15.667], [9.522, 7.853, 19.685], [10.478, 1.338, 18.979], [9.594, 3.176, 20.02], [8.832, 9.289, 12.409], [0.475, 1.496, 16.363], [4.095, 1.831, 12.04], [3.655, 4.23, 12.774], [9.385, 6.527, 17.105], [3.092, 7.533, 13.441], [6.212, 3.156, 15.927], [5.141, 0.785, 13.526], [10.198, 4.55, 16.14], [6.627, 9.792, 13.12]]}, "structure_after_r2SCAN": {"cell_angstrom": [10.5, 10.5, 30.0], "elements": "Si Si O O Si O Si O Si Si O O O O O O Si O O Si O O Si O O O O O Si O O O O Si O O Si Si O O Si O Si Si O O Si Si O O O O O O Si O O O O O O O Si O O Si O Si Si O O Si O O O O O O Hf O Hf O O O Hf O O O O O O O Hf O O Hf O O O Hf O Hf Hf Hf Hf O Hf O Hf Hf O Hf O O O O O Hf O O Hf Hf O O Hf Hf O O O O O O O O O Hf Hf O O O Hf O Hf Hf B Pa O B O Pa O O O O O O O O O Pa O O O O O O Pa Pa Pa O", "tags": "01010000111000011101111001001111111001100001110001010110001110011110111022211112211121111122122211112122122121122121211221212111121112221121111211111111111111111111111111", "positions_angstrom": [[4.026, 0.804, 6.219], [0.278, 6.393, 13.342], [7.85, 9.579, 5.372], [8.206, 5.973, 10.09], [6.425, 9.243, 6.13], [7.815, 1.216, 8.586], [9.622, 6.257, 6.048], [5.628, 2.714, 8.866], [6.235, 6.457, 12.695], [3.281, 3.117, 11.717], [5.024, 3.2, 19.922], [0.784, 2.546, 5.528], [5.471, 4.987, 5.579], [0.204, 5.222, 5.347], [9.85, 6.064, 7.666], [1.572, 0.169, 12.515], [7.165, 2.511, 9.286], [1.984, 9.44, 8.932], [6.724, 6.075, 7.64], [7.172, 5.331, 9.003], [1.345, 6.641, 9.036], [10.428, 4.568, 9.887], [10.41, 0.626, 17.446], [9.876, 7.841, 5.701], [8.093, 5.905, 5.538], [4.079, 9.573, 12.372], [2.8, 4.302, 5.467], [1.184, 4.244, 7.54], [9.387, 5.216, 10.967], [7.119, 2.517, 10.923], [5.288, 7.205, 11.585], [2.033, 1.35, 9.921], [10.088, 6.327, 11.886], [4.691, 4.0, 9.157], [5.722, 5.113, 9.716], [3.598, 0.368, 7.752], [8.024, 10.09, 8.496], [3.945, 8.009, 11.907], [4.454, 0.374, 19.877], [4.524, 2.376, 6.062], [1.084, 0.961, 5.831], [5.212, 10.276, 5.746], [9.383, 9.387, 5.942], [9.607, 9.663, 10.988], [1.519, 6.253, 15.829], [3.52, 3.706, 10.217], [1.238, 4.073, 5.928], [2.177, 0.593, 8.541], [4.113, 4.438, 7.72], [3.662, 6.822, 16.407], [6.049, 7.687, 5.732], [8.68, 3.604, 15.915], [2.629, 0.649, 5.35], [8.333, 9.557, 9.971], [7.387, 3.533, 12.186], [6.734, 9.429, 7.732], [9.28, 9.691, 7.548], [1.032, 0.646, 7.418], [7.867, 3.865, 8.705], [6.669, 4.985, 12.203], [2.817, 7.831, 10.784], [10.432, 10.447, 5.249], [4.257, 4.004, 6.162], [8.937, 3.981, 11.931], [9.849, 5.702, 14.493], [1.58, 8.114, 9.749], [0.252, 8.597, 10.587], [0.467, 5.274, 8.56], [1.206, 1.226, 11.355], [10.197, 0.716, 10.945], [3.651, 0.014, 14.875], [6.55, 6.152, 6.045], [5.943, 9.745, 23.864], [8.409, 8.326, 22.522], [3.394, 9.868, 23.977], [5.589, 8.469, 16.068], [7.16, 6.69, 20.371], [1.91, 9.862, 20.263], [6.562, 4.55, 19.855], [0.416, 9.896, 24.02], [10.245, 1.322, 23.667], [3.008, 0.2, 17.542], [0.708, 8.126, 21.961], [2.076, 3.638, 15.406], [10.012, 4.659, 23.534], [4.893, 5.596, 19.01], [5.369, 6.211, 14.027], [10.638, 9.508, 17.49], [2.087, 2.93, 20.23], [0.562, 4.456, 21.803], [3.505, 6.526, 23.905], [8.433, 4.474, 22.35], [2.84, 1.878, 16.172], [1.009, 2.985, 23.814], [8.878, 6.351, 23.995], [7.165, 9.93, 22.294], [3.178, 2.68, 17.964], [7.222, 10.177, 20.303], [5.919, 4.919, 21.846], [8.661, 6.561, 18.757], [5.973, 1.27, 22.058], [1.282, 8.03, 19.621], [4.648, 8.208, 23.416], [2.338, 2.981, 22.288], [2.279, 9.269, 13.689], [3.161, 8.235, 22.001], [2.05, 9.932, 22.371], [1.632, 5.512, 13.316], [4.7, 1.022, 23.668], [6.144, 1.398, 19.595], [4.548, 2.441, 15.066], [10.07, 8.001, 23.572], [0.818, 6.411, 23.876], [5.729, 8.438, 21.666], [3.238, 4.773, 22.061], [7.769, 2.673, 20.137], [6.226, 1.712, 24.676], [3.27, 4.393, 19.255], [6.909, 2.715, 13.503], [9.096, 2.931, 24.376], [7.374, 6.3, 22.478], [3.704, 8.989, 16.722], [8.484, 0.841, 22.946], [6.536, 0.849, 15.332], [4.768, 4.909, 23.57], [10.706, 8.002, 16.072], [8.812, 0.795, 17.163], [1.878, 7.625, 17.732], [7.198, 7.87, 18.069], [3.924, 2.986, 23.739], [6.176, 10.295, 18.11], [8.921, 4.882, 19.841], [0.605, 1.309, 21.924], [5.997, 6.738, 23.852], [3.178, 1.117, 22.147], [2.132, 6.436, 22.307], [5.577, 6.486, 17.279], [4.49, 8.166, 18.471], [6.456, 4.264, 24.356], [7.146, 5.254, 17.944], [2.696, 1.041, 19.366], [10.537, 3.762, 18.177], [6.01, 8.66, 19.632], [7.285, 2.779, 23.436], [2.366, 6.436, 17.027], [3.414, 5.339, 14.463], [6.335, 2.413, 17.767], [7.728, 8.818, 12.817], [2.095, 6.303, 20.229], [7.412, 9.716, 16.549], [7.502, 7.463, 12.897], [5.268, 4.82, 16.133], [0.564, 7.94, 13.839], [8.86, 8.674, 15.558], [2.398, 5.226, 17.729], [1.705, 2.682, 11.934], [1.961, 8.972, 15.621], [9.894, 7.775, 19.639], [10.824, 1.254, 18.935], [9.983, 3.12, 20.005], [8.953, 9.294, 12.413], [0.822, 1.431, 16.34], [4.246, 1.834, 12.044], [3.8, 4.221, 12.77], [9.835, 6.385, 17.132], [3.249, 7.511, 13.328], [6.58, 3.094, 15.9], [5.296, 0.757, 13.525], [10.558, 4.455, 16.108], [6.759, 9.735, 13.152]]}, "run_times": ["melt and quench of 2 cells with the learned potential PET-MAD, 64 runs (170 atoms): 2,174 to 5,826 s each on 4 vCPUs (AMD EPYC, Intel Xeon).", "r²SCAN relaxation, 128 runs (170 atoms): 224 to 2,794 s each on 16 vCPUs (AMD EPYC, Intel Xeon).", "HSE06 single point, 4 runs (170 atoms): 547 to 1,471 s each on 16 vCPUs (AMD EPYC, Intel Xeon)."]}